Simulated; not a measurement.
{"formula": "Zr5B6", "space_group": "Cmmm", "property": "Bader charges", "method": {"name": "r²SCAN, with Bader's analysis of the density", "program": "our DFT code", "known_error": "In our tests on over 100 crystals, our DFT code's and VASP's mean charges of an element differed by 0.01 e in the median, and by about 0.3 e at most, in perchlorates, where our DFT code's match a calculation with all the electrons."}, "notes": ["Sites are numbered by element in the order of the structure's list, and are given only where an element's atoms differ by 0.05 e or more.", "A Bader charge is not an oxidation state: in a salt it's usually smaller, and in an alloy it also counts how the atoms share the space.", "Our own script averages the atoms' charges, and gives any maximum of the density on a bond between two like atoms of a non-metal or metalloid to those atoms.", "Electrons between the atoms, as in an electride, count as an atom's unless the density has a maximum there."], "caution": "The crystal's structure or ground state is in some doubt; see the notes after the results.", "structure": {"cell": {"a": 3.218, "b": 24.368, "c": 3.548}, "sites": [["Zr", "2a", 0, 0, 0], ["Zr", "4i", 0, 0.3886, 0], ["Zr", "4j", 0, 0.1953, 0.5], ["B", "4i", 0, 0.2696, 0], ["B", "4j", 0, 0.0765, 0.5], ["B", "4j", 0, 0.462, 0.5]], "relaxed_in": "r²SCAN", "starting_structure": "a calculated one from the Alexandria database"}, "values": {"mean_charges_e": {"Zr": 1.37, "B": -1.14}, "charges_of_unlike_sites_e": {"Zr1": 1.67, "Zr2": 1.31, "Zr3": 1.28, "B1": -1.3, "B2": -1.25, "B3": -0.87}, "mean_basin_volumes_Å3": {"Zr": 14.1, "B": 11.5}}, "ground_state": {"method": "r²SCAN", "program": "our DFT code", "energy_above_hull_meV_per_atom": 49, "magnetic_order": "ferromagnetic", "kind_of_order_is_decided_in_this_method": false}, "notes_on_the_results": {"notes": ["The remaining notes are on the crystal's structure and ground state.", "The magnetic order is undecided, since the lowest states are too close to rank with confidence. DFT often gives a metal weak moments that the real one lacks, so this one's may not be real."]}, "run_times": {"this_property": ["Our DFT code, r²SCAN single point with Bader charges (11 atoms, 630 k-points, spin-polarised): 40 s on 16 vCPUs (AMD EPYC)."]}}